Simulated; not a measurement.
{"material": "amorphous La₀.₆Tm₀.₄O₁.₅ on 4H-SiC", "family": "amorphous insulators on GaN and silicon carbide", "design": {"channel": "4H-SiC", "host": "La", "guest": "Tm", "share": 0.4, "nitrogen": 0}, "what": "one cell of amorphous La₀.₆Tm₀.₄O₁.₅", "formula": "La23Tm15O57", "method": "Quenched from the melt with the learned potential PET-MAD, which also gave the vibrations, and relaxed with its cell in r²SCAN (our DFT code). The gap with vibrations is from one snapshot, so its difference from the gap at rest is noisy. A gap is at Γ. It passes over one filled level for every 20 anions, and up to as many empty ones that are spread over fewer than ten atoms. The optical permittivity is from r²SCAN in VASP.", "check_against_measurements": {"summary": "Barriers for holes were compared with 18 photoemission values from three groups, mostly of simple oxides on GaN. A change of insulator within one group's values was 0.63 eV off, against 1.03 eV for predicting no change, but among the metal oxides alone it was hardly better than predicting no change. Barriers for electrons failed the same check (1.6 eV off, no better than no change), and oxynitrides, the interface's own dipole and the other properties are unchecked.", "properties": {"barrier for holes": {"bar": "missed, with an error in a change of 0.63 eV, where 0.5 was allowed and predicting no change gives 1.03", "least_change_taken_as_resolved": "0.65 eV"}}, "failed": {"barrier for electrons": "an error in a change of 1.63 eV, against a bar of 0.50 and 1.60 for predicting no change"}}, "known_limit": "Against 12 measured cases on GaN and SiC, ten of this method's conduction edges were within about 0.8 eV, as often high as low. MgO's was about 3 eV too low, and that of an oxide of Al and Ti 1.5 eV too high. So a change in the barrier for electrons between insulators was no better than predicting none. Where our DFT code holds a lanthanide's 4f shell in the core, it uses pslibrary's PAW files with an added f projector. That projector was set by agreement with VASP, so a repeat in VASP isn't wholly independent.", "caveats": ["The learned potential treated Tm as Lu. DFT has Tm with its 4f shell in the core, so the edges leave out any 4f levels.", "By our own rule, a cell is partly crystallised if its cations' strongest Bragg peak is over half a perfect crystal's. Glassy ones have 0.15 to 0.4 of it, and some lie between.", "The hybrid's gaps of these glasses can miss those of real films by about 2 eV either way. Silica's is 9.9 eV against a measured 8.9 (Afanas'ev and Stesmans, 2000), and MgO's barriers on GaN are 2.3 eV for holes and 0.1 for electrons, against a measured 1.2 and 2.8 (Supardan and colleagues, 2019)."], "quench_ps": 13.8, "partly_crystallised": false, "density_g_cm3": 7.163, "optical_permittivity_zz": 4.083, "gap_ev": {"r2scan": 3.816, "hse06": 4.803, "dielectric_dependent_pbe0": 5.494, "dielectric_dependent_pbe0_with_vibrations": 5.18}, "cations": {"La": {"anions_around": 6.348, "median_bond_angstrom": 2.454}, "Tm": {"anions_around": 6.133, "median_bond_angstrom": 2.243}}, "largest_force_left_ev_angstrom": 0.037, "structure_from_learned_potential": {"lattice_angstrom": [[11.606, 0.0, 0.0], [0.0, 11.606, 0.0], [0.0, 0.0, 11.606]], "sites_fractional": [["Tm", 0.3238, 0.9209, 0.444], ["La", 0.3577, 0.6549, 0.9842], ["O", 0.607, 0.9712, 0.6655], ["La", 0.0125, 0.1336, 0.9931], ["O", 0.7031, 0.9872, 0.3769], ["O", 0.5808, 0.6269, 0.0674], ["O", 0.5104, 0.7799, 0.9127], ["La", 0.8893, 0.4252, 0.9548], ["O", 0.4895, 0.2687, 0.6818], ["Tm", 0.5868, 0.4489, 0.0907], ["O", 0.4689, 0.1155, 0.8973], ["O", 0.3618, 0.9414, 0.7722], ["La", 0.8618, 0.5911, 0.2331], ["O", 0.875, 0.4217, 0.3484], ["O", 0.2291, 0.4715, 0.9081], ["O", 0.1515, 0.9431, 0.5488], ["O", 0.9675, 0.1484, 0.2927], ["O", 0.0443, 0.6165, 0.3306], ["O", 0.3048, 0.4345, 0.6663], ["Tm", 0.2791, 0.0708, 0.8766], ["La", 0.6999, 0.8049, 0.473], ["O", 0.6795, 0.9307, 0.0026], ["La", 0.847, 0.0986, 0.4454], ["O", 0.8436, 0.6202, 0.9246], ["La", 0.5137, 0.7902, 0.7186], ["O", 0.0102, 0.9455, 0.0805], ["Tm", 0.3784, 0.4107, 0.2835], ["O", 0.49, 0.8796, 0.3758], ["O", 0.5532, 0.4901, 0.2687], ["Tm", 0.4852, 0.9288, 0.023], ["La", 0.0987, 0.0977, 0.6557], ["Tm", 0.8609, 0.2767, 0.2152], ["Tm", 0.3535, 0.2857, 0.555], ["La", 0.1935, 0.9107, 0.161], ["O", 0.7624, 0.4065, 0.1109], ["O", 0.0098, 0.4727, 0.6684], ["O", 0.2375, 0.3709, 0.4284], ["La", 0.7644, 0.9881, 0.7806], ["O", 0.5193, 0.0676, 0.1481], ["O", 0.5662, 0.6638, 0.5632], ["O", 0.2386, 0.2277, 0.9813], ["La", 0.2031, 0.8207, 0.7198], ["La", 0.6639, 0.3892, 0.4187], ["Tm", 0.1664, 0.5426, 0.748], ["O", 0.8501, 0.7566, 0.1015], ["O", 0.2885, 0.062, 0.2824], ["O", 0.4004, 0.798, 0.1267], ["La", 0.1494, 0.1946, 0.3481], ["O", 0.4721, 0.3062, 0.1324], ["O", 0.1603, 0.6352, 0.5752], ["O", 0.715, 0.223, 0.325], ["O", 0.0051, 0.3069, 0.0941], ["O", 0.3473, 0.5919, 0.3502], ["Tm", 0.3516, 0.1673, 0.1268], ["La", 0.367, 0.3353, 0.8443], ["Tm", 0.6464, 0.3257, 0.7515], ["O", 0.2108, 0.8086, 0.3335], ["O", 0.7264, 0.2903, 0.5788], ["O", 0.2966, 0.5185, 0.1389], ["O", 0.7284, 0.7849, 0.7854], ["O", 0.3194, 0.6684, 0.7794], ["La", 0.063, 0.4674, 0.4743], ["Tm", 0.0026, 0.7072, 0.9962], ["La", 0.5374, 0.0856, 0.3483], ["La", 0.5138, 0.6978, 0.2621], ["Tm", 0.6988, 0.741, 0.9697], ["O", 0.0563, 0.6884, 0.8157], ["O", 0.3505, 0.8012, 0.5784], ["O", 0.7141, 0.7013, 0.3123], ["O", 0.5628, 0.3746, 0.913], ["O", 0.7194, 0.1803, 0.8278], ["O", 0.2419, 0.2952, 0.2072], ["O", 0.9817, 0.2602, 0.8475], ["O", 0.3877, 0.0913, 0.5195], ["La", 0.834, 0.9427, 0.1771], ["La", 0.8629, 0.6313, 0.7235], ["La", 0.3649, 0.6037, 0.5476], ["Tm", 0.4619, 0.0816, 0.6931], ["O", 0.2803, 0.1808, 0.7217], ["O", 0.4742, 0.3105, 0.4171], ["O", 0.8699, 0.7178, 0.5434], ["O", 0.7884, 0.4417, 0.7696], ["O", 0.8941, 0.0643, 0.6464], ["O", 0.174, 0.7294, 0.0753], ["La", 0.6316, 0.1773, 0.0149], ["La", 0.0374, 0.7911, 0.4561], ["O", 0.0411, 0.2453, 0.5232], ["La", 0.9017, 0.2969, 0.6746], ["O", 0.8234, 0.1393, 0.0829], ["Tm", 0.1669, 0.3992, 0.0674], ["Tm", 0.2029, 0.6432, 0.2428], ["O", 0.3112, 0.0032, 0.0384], ["O", 0.1149, 0.0036, 0.8316], ["O", 0.0189, 0.5415, 0.0748], ["O", 0.9202, 0.9132, 0.3645]]}, "structure_after_r2scan": {"lattice_angstrom": [[10.961, 0.209, -0.012], [0.209, 11.804, -0.271], [-0.012, -0.271, 11.909]], "sites_fractional": [["Tm", 0.3232, 0.9125, 0.4094], ["La", 0.3496, 0.6507, 0.9916], ["O", 0.6286, 0.9468, 0.6761], ["La", 0.9831, 0.1373, 0.9558], ["O", 0.6198, 0.0501, 0.4891], ["O", 0.5743, 0.615, 0.084], ["O", 0.4944, 0.788, 0.9523], ["La", 0.8564, 0.4183, 0.9525], ["O", 0.5072, 0.2662, 0.6544], ["Tm", 0.5805, 0.4343, 0.0991], ["O", 0.4966, 0.1221, 0.8381], ["O", 0.3554, 0.9477, 0.7213], ["La", 0.8489, 0.5788, 0.2383], ["O", 0.8894, 0.4128, 0.3549], ["O", 0.2462, 0.4814, 0.9015], ["O", 0.1693, 0.9011, 0.5342], ["O", 0.9584, 0.1302, 0.3035], ["O", 0.0329, 0.6318, 0.3341], ["O", 0.3071, 0.4437, 0.6593], ["Tm", 0.3054, 0.0671, 0.861], ["La", 0.6618, 0.8421, 0.4812], ["O", 0.6697, 0.9103, 0.0631], ["La", 0.8243, 0.1079, 0.4622], ["O", 0.8211, 0.6065, 0.9187], ["La", 0.5179, 0.8027, 0.7589], ["O", 0.9944, 0.9585, 0.0506], ["Tm", 0.3664, 0.4144, 0.2825], ["O", 0.5091, 0.9041, 0.3044], ["O", 0.5577, 0.4807, 0.2808], ["Tm", 0.4817, 0.9088, 0.1128], ["La", 0.1496, 0.0769, 0.6246], ["Tm", 0.8607, 0.2666, 0.2147], ["Tm", 0.3303, 0.2939, 0.5524], ["La", 0.1754, 0.9178, 0.1358], ["O", 0.7655, 0.4086, 0.1331], ["O", 0.0014, 0.4921, 0.6532], ["O", 0.2339, 0.3843, 0.4147], ["La", 0.8207, 0.9475, 0.744], ["O", 0.5176, 0.0835, 0.1428], ["O", 0.6007, 0.6483, 0.643], ["O", 0.2647, 0.2307, 0.9624], ["La", 0.1761, 0.8188, 0.7238], ["La", 0.6661, 0.3853, 0.4322], ["Tm", 0.1637, 0.5495, 0.7476], ["O", 0.85, 0.7448, 0.1153], ["O", 0.2811, 0.0622, 0.2601], ["O", 0.363, 0.7683, 0.1652], ["La", 0.1443, 0.2017, 0.3392], ["O", 0.4673, 0.3036, 0.1421], ["O", 0.1688, 0.6521, 0.5845], ["O", 0.7069, 0.224, 0.3299], ["O", 0.0044, 0.2816, 0.0912], ["O", 0.3356, 0.5967, 0.3596], ["Tm", 0.3416, 0.1713, 0.1166], ["La", 0.3821, 0.3327, 0.8284], ["Tm", 0.6739, 0.2805, 0.7458], ["O", 0.1702, 0.8351, 0.3125], ["O", 0.7674, 0.275, 0.5786], ["O", 0.2905, 0.5176, 0.1384], ["O", 0.7291, 0.7921, 0.8272], ["O", 0.3235, 0.6852, 0.7687], ["La", 0.0688, 0.489, 0.4676], ["Tm", 0.988, 0.6855, 0.992], ["La", 0.5161, 0.121, 0.3402], ["La", 0.5136, 0.6779, 0.2796], ["Tm", 0.6894, 0.7361, 0.9949], ["O", 0.0513, 0.6944, 0.8191], ["O", 0.4401, 0.7917, 0.4957], ["O", 0.7119, 0.6788, 0.3588], ["O", 0.5972, 0.3466, 0.9212], ["O", 0.7913, 0.1573, 0.8355], ["O", 0.228, 0.3006, 0.1991], ["O", 0.0199, 0.3189, 0.8623], ["O", 0.3477, 0.0887, 0.4963], ["La", 0.8331, 0.9491, 0.174], ["La", 0.8079, 0.6249, 0.7195], ["La", 0.3827, 0.6151, 0.5595], ["Tm", 0.4831, 0.076, 0.6463], ["O", 0.2927, 0.1901, 0.7152], ["O", 0.4664, 0.3126, 0.4178], ["O", 0.8607, 0.7971, 0.6046], ["O", 0.786, 0.4219, 0.7625], ["O", 0.935, 0.0614, 0.6222], ["O", 0.1571, 0.7283, 0.0684], ["La", 0.6284, 0.148, 0.9931], ["La", 0.0057, 0.8068, 0.4516], ["O", 0.1092, 0.2507, 0.5375], ["La", 0.9548, 0.305, 0.6804], ["O", 0.8091, 0.1361, 0.0886], ["Tm", 0.1584, 0.3928, 0.0473], ["Tm", 0.2012, 0.6602, 0.2381], ["O", 0.3244, 0.996, 0.024], ["O", 0.1185, 0.0166, 0.817], ["O", 0.0083, 0.5252, 0.0652], ["O", 0.8406, 0.914, 0.3786]]}, "run_times": ["r²SCAN and HSE06 on the channel's crystal in our DFT code (8 atoms): 8 s on 16 vCPUs (Intel Xeon).", "melt, quench and vibrations of the glass with PET-MAD, 6 runs (95 atoms): 952 to 1,703 s each on 4 vCPUs (AMD EPYC, Intel Xeon).", "r²SCAN relaxation of the glass in our DFT code, 6 runs (95 atoms): 260 to 1,126 s each on 16 vCPUs (Intel Xeon).", "levels of the glass in our DFT code, once with HSE06 and twice with dielectric-dependent PBE0, 6 runs (95 atoms): 362 to 819 s each on 16 vCPUs (Intel Xeon).", "melt and quench of the insulator on the channel with PET-MAD, 10 runs (265 atoms): 527 to 1,507 s each on 16 vCPUs (AMD EPYC, Intel Xeon).", "r²SCAN relaxation of the stack in our DFT code, 10 runs (361 atoms): 283 to 789 s each on 16 vCPUs (Intel Xeon)."]}